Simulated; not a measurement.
{"formula": "Sr2RhO4", "space_group": "I4_1/acd", "property": "dilute substitutional solute", "of": {"solute": "Co"}, "method": {"name": "r²SCAN supercell, relaxed in a fixed cell and corrected for its strain", "program": "dft", "known_error": "In pure non-magnetic metals, plain r²SCAN missed 22 measured heats of solution by 0.13 eV on average and up to 0.5, 32 changes of volume by 0.6 Å³ and up to 3.8, with transition metals' the worst, and 18 bindings with a vacancy by 0.07 eV and up to 0.2, and all three heats at saturation were 0.3 to 0.7 eV too high; no compound was checked; no magnet was checked in this functional."}, "notes": ["One atom of Co took the place of one of Rh or Sr or O in a ferromagnetic supercell of 112 atoms that repeats every 10.9 Å, and the atoms were relaxed in the fixed cell. Each of four unlike sites was calculated.", "An element's sites are numbered in the order in which the structure lists them.", "The remaining notes are on the crystal's structure and ground state.", "Without a U, r²SCAN can turn an insulating oxide or halide with moments into a metal.", "r²SCAN can give a metal moments that are too large, or that the real one lacks, and can choose the wrong order."], "caution": "The crystal's structure or ground state is in some doubt; see the notes after the results.", "values": {"replaces": "Rh", "heat_of_solution_from_its_element_eV": -1.6, "chemical_potential_of_the_replaced_atom_for_that_heat_from_its_element_eV": -1.2, "heat_of_solution_at_saturation_eV": 0.48, "change_of_volume_Å3_per_solute_atom": -7.7, "solute_moment_μB": 0.3}, "structure": {"origin_choice": 2, "cell": {"a": 5.448, "c": 25.834}, "sites": [["Sr", "16d", 0, 0.25, 0.0508], ["Rh", "8a", 0, 0.25, 0.375], ["O", "16d", 0, 0.25, 0.2953], ["O", "16f", 0.2004, 0.4504, 0.125]], "relaxed_in": "r²SCAN", "starting_structure": "a calculated one from the Materials Project"}, "ground_state": {"method": "r²SCAN", "program": "dft", "energy_above_hull_meV_per_atom": 0, "magnetic_order": "ferromagnetic", "kind_of_order_is_decided_in_this_method": false}, "notes_on_the_results": {"notes": ["Its heat of solution on Rh is −1.60 eV, counted from ferromagnetic fcc Co (space group Fm-3m, lower in r²SCAN than its usual form), so dissolving it gives off heat. That is for the growth of the host that favours the solute most, with a chemical potential, counted from the element at 0 K, of −1.20 eV for Rh, in equilibrium with O₂ gas at 1000 K and 1 bar and solid Sr₄RhO₆ from the Materials Project. The heat would be 0.28 eV on Sr, 3.68 eV on O1 and 4.08 eV on O2, in the growth that favours each. So those differences needn't be site preferences. The Co prefers the site of Rh to that of Sr by 1.98 eV where the host is grown poorest in Rh, the site of Rh to that of Sr by 1.66 eV where it is poorest in Sr, and the site of Rh to that of Sr by 1.55 eV where it is poorest in O. At saturation the heat on Rh is 0.48 eV, with chemical potentials, counted from the elements at 0 K, of −2.08 eV for Co and −1.20 eV for Rh, in equilibrium with O₂ gas at 1000 K and 1 bar, solid Sr₄RhO₆ from the Materials Project and solid Sr₅Co₄O₁₂ from the Materials Project. The higher the heat at saturation, the less dissolves. r²SCAN puts the magnetic metal Co too low in energy beside many of its compounds, so a heat that is counted from it may be some tenths of an eV too high, above all where the solute loses its moment.", "With the Co on Rh, relaxing moves the nearest atoms: 6 O by 0.06 Å inwards. The Co stays on the site, and as nearest neighbours has 6 O at 1.91 to 2.00 Å. By the cell's stress and the host's bulk modulus, each atom of Co would shrink the crystal by 7.7 Å³, or 56% of a mean atom's volume. For the fixed cell's strain, 0.01 eV has been taken off its energy there. The Co has a moment of 0.30 μB, along the host's. It leaves the crystal's net moment as it is.", "On Sr the Co would change the volume by −6.5 Å³, ends 0.58 Å off the site, has a moment of 2.68 μB along the host's, and has 3 O at 1.78 to 2.12 Å. On O1 it would change the volume by +21.8 Å³, ends 2.39 Å off the site, has a moment of 2.09 μB along the host's, and has 4 O at 1.91 to 1.99 Å. On O2 it would change the volume by +13.1 Å³, ends 0.83 Å off the site, has a moment of 1.75 μB along the host's, and has 2 O at 1.91 to 2.05 Å and 2 Rh at 2.23 to 2.28 Å.", "No site between the atoms was calculated. Each cell was relaxed again after the Co had been pushed 0.3 Å off its place, so that no symmetry could hold it. That gained no more than 0.02 eV. A lower form may still have been missed. Zero-point motion and the entropy of vibrations are left out.", "The remaining notes are on the crystal's structure and ground state.", "The magnetic order is undecided, since the lowest states are too close to rank with confidence.", "The Rh ions lie on a symmetry axis and, by a rough count from the net moment, may have their d level partly filled. Uniform strains that split it led to no clearly lower state, but no run started from a Jahn–Teller distortion that alternates from ion to ion. So r²SCAN could have missed a gap that needs such a distortion, or an order of the orbitals or charges.", "The ground state leaves out spin–orbit coupling, which is strong on Rh, and can change or remove the moments, and with them the order and any gap."]}, "run_times": {"this_property": ["Choice of a supercell, 2 runs: 2 s each on 16 vCPUs (AMD EPYC).", "r²SCAN single point, 11 runs (spin-polarised): from 47 s (28 atoms, 384 k-points) to 3.0 min (112 atoms, 12 k-points) on 16 vCPUs (AMD EPYC), summing to 22 min.", "r²SCAN single point, 4 runs (112 atoms, 96 k-points, spin-polarised): 12 to 15 min each on 32 vCPUs, summing to 56 min.", "r²SCAN relaxation in a fixed cell, 12 runs (112 atoms, 12 k-points, spin-polarised): from 2.6 min (5 steps) to 23 min (31 steps) on 16 vCPUs (AMD EPYC), summing to 75 min.", "Together these used 56 vCPU-hours.", "Its runs, timed or not, include those on the perfect crystal, but not any shared ones behind its elements' energies and its competing phases."]}}